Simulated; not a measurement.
{"formula": "CuTeSe3", "space_group": "P-1", "property": "Bader charges", "method": {"name": "r²SCAN+rVV10, with Bader's analysis of the density", "program": "our DFT code", "known_error": "In our tests on over 100 crystals, our DFT code's and VASP's mean charges of an element differed by 0.01 e in the median, and by about 0.3 e at most, in perchlorates, where our DFT code's match a calculation with all the electrons."}, "notes": ["Sites are numbered by element in the order of the structure's list, and are given only where an element's atoms differ by 0.05 e or more.", "A Bader charge is not an oxidation state: in a salt it's usually smaller, and in an alloy it also counts how the atoms share the space.", "Our own script averages the atoms' charges, and gives any maximum of the density on a bond between two like atoms of a non-metal or metalloid to those atoms.", "Electrons between the atoms, as in an electride, count as an atom's unless the density has a maximum there.", "The values leave out spin–orbit coupling."], "caution": "The crystal's structure or ground state is in some doubt; see the notes after the results.", "structure": {"cell": {"a": 4.284, "b": 7.939, "c": 8.945, "alpha": 67, "beta": 76.2, "gamma": 88.45}, "sites": [["Cu", "2i", 0.24, 0.4946, 0.1801], ["Te", "2i", 0.0978, 0.09, 0.6699], ["Se", "2i", 0.1737, 0.385, 0.9611], ["Se", "2i", 0.3311, 0.1916, 0.3602], ["Se", "2i", 0.3069, 0.6737, 0.334]], "relaxed_in": "r²SCAN+rVV10", "starting_structure": "a calculated one from the Alexandria database"}, "values": {"mean_charges_e": {"Cu": 0.51, "Te": 0.66, "Se": -0.39}, "charges_of_unlike_sites_e": {"Se1": -0.34, "Se2": -0.42, "Se3": -0.41}, "mean_basin_volumes_Å3": {"Cu": 13.8, "Te": 30.5, "Se": 29.6}}, "ground_state": {"method": "r²SCAN+rVV10", "program": "our DFT code", "energy_above_hull_meV_per_atom": 139, "magnetic_order": "none"}, "notes_on_the_results": {"notes": ["The remaining notes are on the crystal's structure and ground state.", "Started from a learned potential's guess instead, DFT relaxes the crystal into another form, with space group C2/m and 25.26 Å³ per atom, which is 65 meV per atom lower, and which the energy above the hull doesn't count."]}, "run_times": {"this_property": ["Our DFT code, r²SCAN+rVV10 single point with Bader charges (10 atoms, 360 k-points): 30 s on 16 vCPUs (AMD EPYC)."]}}